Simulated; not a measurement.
{"title": "On α-AlF₃(01-12) with one added AlF₃ unit, one Al atom takes 2 tfac in exchange for the surface's halide", "sort": "ligand exchange", "process": "A model of a step in thermal atomic layer etching. Materials and reagents are varied systematically, so this pair needn't be a known or workable etch.", "surface": "α-AlF₃(01-12) with one added AlF₃ unit. The reacting atom is the added Al. It starts with 5 F as neighbours, of which 1 F is terminal.", "notation": "Each energy is that of its equation's right side less the left, so it's negative where energy is released. What isn't in square brackets is a gas. tfac is trifluoroacetylacetonate.", "series": [{"series": "On fluorides and fluorinated surfaces, a metal atom takes 2 tfac in exchange for the surface's halide", "what_changes": "the surface", "here": "α-AlF₃(01-12) with one added AlF₃ unit"}, {"series": "On surfaces of AlF₃, a metal atom takes 2 tfac in exchange for the surface's halide", "what_changes": "the face or the site", "here": "α-AlF₃(01-12) with one added AlF₃ unit"}, {"series": "On α-AlF₃(01-12) with one added AlF₃ unit, one Al atom takes 2 of an anionic ligand in exchange for the surface's halide", "what_changes": "the ligand", "here": "tfac"}, {"series": "On α-AlF₃(01-12) with one added AlF₃ unit, one Al atom takes one tfac after another", "what_changes": "their number", "here": 2}], "method": {"slab": "The slab was cut from the crystal, at r²SCAN+rVV10's lattice, as a stoichiometric and nonpolar one whose ending the learned potential PET-MAD chose. Both its sides were relaxed in r²SCAN+rVV10 before its lowest atoms were held. One formula unit was then put on top, in the lowest place that the potential found, as a model of a rough surface. For this record DFT relaxed all but the 56 held atoms of the slab's 196 (Al₄₉F₁₄₇), in a periodic cell of 13.87 by 13.87 Å at 88° (1.92 nm²) that is 32.5 Å high.", "dft": "Plane-wave PAW DFT in our DFT code, with a cutoff of 570 eV (around which the plane waves fade out), the Γ point alone, Gaussian smearing of 0.02 eV and a dipole correction. Each gas is one molecule in a box, at the same cutoff. Structures were converged on r²SCAN+rVV10's own forces, to 0.03 eV/Å unless a doubt says otherwise, by our optimiser, in which a learned potential only chooses the next point. Each energy is then a single point with a search for lower electronic states, magnetic ones included. The values in HSE06-D3(BJ), rev-vdW-DF2, RPBE and ωB97M-V are such single points on r²SCAN+rVV10's structures, and not those methods' own minima or saddles. RPBE has no dispersion term, so can put a state that dispersion binds, as it does a large adsorbed molecule, far too high.", "search": "Each changed surface was searched with the potential PET-MAD-S 1.6, learned from r²SCAN without spin, with D3(BJ) added, in 192 to 480 relaxations from random starts, short hot dynamics, ligands placed anew and hops of anions. Only forms in which every ligand is whole and bonded to the reacting atom, and no other metal atom has moved by over 1.6 Å, were counted. Those counts include a deeper search, from new starts and with more moves of anions, for the surface with 2 tfac on its Al atom and 2 F fewer and the surface without its Al atom and 3 F. The vacancy was also searched without the limit on moves, which gained 0.1 eV at most. More starts were then made from these states' forms and their relatives' (with other ligands, or more or fewer, on this slab or a like one), and most were first relaxed and ranked with a second learned potential. Such a start led DFT to the given form of [the surface with 1 tfac on its Al atom and 1 F fewer]. This record's counts and times leave out that ranking, and the starts that weren't kept. Molecules' shapes and spins were searched with the learned potential OrbMol-v2. DFT relaxed the lowest one or few of each, and its own lowest is given. A lower form may exist.", "crystal": "The bulk crystal is AlF₃ in the space group R-3c, relaxed in r²SCAN+rVV10, with a 5×5×5 mesh of k-points."}, "known_errors": ["This sort missed our check against the temperatures at which chlorosilanes and TiCl₄ begin to etch fluoride powders, which tests only an order. Over 17 cases, the energy of an atom's whole removal from one flat face in r²SCAN+rVV10 put 28 of 38 like pairs (74%) in the measured order, where the mark was 75% and chance gives 50%. Those cases rest on seven slabs, and no other ligand or sort of surface was tested.", "A search with twice the effort and another seed led DFT to a form of one of the changed surfaces over 0.1 eV lower in 11 of 46 repeated cases (by up to 1.33 eV). Those repeats were made without any deeper search. On halides, slabs with 1.5 to 2.1 times the atoms changed 12 cases' energies by 0.076 eV on average (2.1% of their mean size), and by at most 0.22. VASP, on the same structures and where it found the same total moments, changed 26 cases' energies by 0.035 eV on average (1.3% of their mean size), and by at most 0.18. A finer k-mesh changed 24 cases' energies by 0.007 eV on average (0.2% of their mean size), and by at most 0.08.", "With two or more ligands on the atom, one search alone can miss a far lower form. ", "Molecules and crystals passed our check of the changes between like cases, against measured or tabulated enthalpies, which include the vibrations that these energies lack. r²SCAN+rVV10's mean errors, with their shares of the enthalpies' mean size, were 0.17 eV (5%) for 19 sublimations of halides, 0.10 eV (9%) for 13 gaseous dimers and adducts, 0.31 eV (33%) for 9 gas reactions that each exchange two to four F for Cl (half of it from InF₃ alone) and 0.33 eV (35%) for 4 reactions that form gaseous acetylacetonates. In the first two groups its values mostly lie above the enthalpies. On r²SCAN+rVV10's structures the four shares were 4, 8, 50 and 52% in HSE06-D3(BJ); 11, 10, 39 and 46% in rev-vdW-DF2; 43, 42, 41 and 53% in RPBE; 4, 5, 35 and 24% in ωB97M-V.", "Energies are electronic ones, extrapolated to no smearing, with no zero-point, thermal or entropy terms and no spin–orbit coupling. They hold for this slab and coverage, and the slab's size wasn't varied for this case.", "These are differences between minima. No barrier was calculated, nor any decomposition of the ligands, and each gas is the one written molecule, though some would condense or form larger ones."], "values": [{"quantity": "energy to take up the last ligand from its acid", "definition": "[the surface with 1 tfac on its Al atom and 1 F fewer] + Htfac → [the surface with 2 tfac on its Al atom and 2 F fewer] + HF", "eV": {"r²SCAN+rVV10": -0.83, "HSE06-D3(BJ)": -0.64, "rev-vdW-DF2": -0.56, "ωB97M-V": -0.87}}, {"quantity": "energy for the atom to leave with its ligands", "definition": "[the surface with 2 tfac on its Al atom and 2 F fewer] → [the surface without its Al atom and 3 F] + AlF(tfac)₂", "eV": {"r²SCAN+rVV10": 4.08, "HSE06-D3(BJ)": 3.4, "rev-vdW-DF2": 3.2, "RPBE": 0.56, "ωB97M-V": 3.89}, "agreement": "The 4 methods with dispersion agree on the sign, and span 0.88 eV, or 22% of r²SCAN+rVV10's value. RPBE, without dispersion, has the same sign as r²SCAN+rVV10."}, {"quantity": "energy for the atom to leave as its plain halide", "definition": "[the starting surface] → [the surface without its Al atom and 3 F] + AlF₃", "eV": {"r²SCAN+rVV10": 3.51, "HSE06-D3(BJ)": 3.19, "rev-vdW-DF2": 2.85, "RPBE": 1.82, "ωB97M-V": 3.32}, "agreement": "The 4 methods with dispersion agree on the sign, and span 0.66 eV, or 19% of r²SCAN+rVV10's value. RPBE, without dispersion, has the same sign as r²SCAN+rVV10."}, {"quantity": "energy of the whole removal from this site", "definition": "[the starting surface] + 2 Htfac → [the surface without its Al atom and 3 F] + AlF(tfac)₂ + 2 HF", "eV": {"r²SCAN+rVV10": 2.45, "HSE06-D3(BJ)": 2.13, "rev-vdW-DF2": 2.03, "RPBE": 1.36, "ωB97M-V": 2.16}, "agreement": "The 4 methods with dispersion agree on the sign, and span 0.42 eV, or 17% of r²SCAN+rVV10's value. RPBE, without dispersion, has the same sign as r²SCAN+rVV10."}, {"quantity": "energy of the whole removal from the bulk crystal", "definition": "[one Al atom's share of the bulk crystal] + 2 Htfac → AlF(tfac)₂ + 2 HF", "eV": {"r²SCAN+rVV10": 2.37, "HSE06-D3(BJ)": 2.07, "rev-vdW-DF2": 2.01, "RPBE": 1.36, "ωB97M-V": 2.1}, "agreement": "The 4 methods with dispersion agree on the sign, and span 0.36 eV, or 15% of r²SCAN+rVV10's value. RPBE, without dispersion, has the same sign as r²SCAN+rVV10."}], "states": {"about": "All of these are r²SCAN+rVV10's, unless a key names another method. An atom's number is its place in the cell, and a bonded neighbour is any atom within about 1.3 times the sum of the covalent radii. A slab's gap and edges are those of the whole thin slab at its k-points, surface states and underside included, so they aren't the material's own. Where a molecule has no bound empty level, its LUMO is a state of its box. The dipole is the whole cell's, and is positive where its positive end is on top. Numbers differ from state to state. Positions are those of the reacting atom, its ligands and their bonded neighbours, or of the atoms around a vacancy, with the vacuum along +z.", "each": [{"state": "the starting surface", "formula": "Al₄₉F₁₄₇", "bonded_neighbours_Å": {"Al193": "F195 1.63, F181 1.83, F196 1.84, F194 1.84, F183 1.85"}, "bonds_that_tie_it_to_the_surface_Å": {"Al193": [1.83, 1.84, 1.84, 1.85]}, "bader_charges_e": {"Al193": 2.64}, "gap_eV": {"r²SCAN+rVV10": 6.67, "HSE06-D3(BJ)": 8.11}, "band_edges_from_the_vacuum_eV": {"r²SCAN+rVV10": {"highest_filled": -9.94, "lowest_empty": -3.27}, "HSE06-D3(BJ)": {"highest_filled": -11.13, "lowest_empty": -3.02}}, "dipole_e_Å": 0.18, "positions_Å": "F181 3.50 0.83 16.38; F183 1.04 3.36 16.57; Al193 2.30 2.06 16.99; F194 1.07 0.82 16.41; F195 2.34 2.02 18.61; F196 3.59 3.25 16.41"}, {"state": "the surface with 1 tfac on its Al atom and 1 F fewer", "formula": "Al₄₉C₅H₄O₂F₁₄₉", "other_starts_relaxed_by_dft_lie_higher_by_eV": [0.25, 0.67, 0.72, 0.73], "bonded_neighbours_Å": {"Al192": "F194 1.63, F195 1.72, F181 1.73, O205 1.74"}, "bonds_that_tie_it_to_the_surface_Å": {"Al192": [1.72, 1.73]}, "ligands'_bonds_to_metal_atoms_Å": ["tfac: O196–Al45 1.84, F199–Al16 2.02, O205–Al192 1.74"], "rise_from_its_starting_place_Å": 0.53, "bader_charges_e": {"Al192": 2.62, "O196": -1.33, "O205": -1.38, "sum over the ligands": -0.82}, "gap_eV": {"r²SCAN+rVV10": 3.53, "HSE06-D3(BJ)": 4.38}, "dipole_e_Å": 1.58}, {"state": "the surface with 2 tfac on its Al atom and 2 F fewer", "formula": "Al₄₉C₁₀H₈O₄F₁₅₁", "other_starts_relaxed_by_dft_lie_higher_by_eV": [0.0, 0.39, 0.39], "bonded_neighbours_Å": {"Al192": "F193 1.74, F181 1.81, O204 1.78, O209 1.81, O218 1.85"}, "bonds_that_tie_it_to_the_surface_Å": {"Al192": [1.74, 1.81]}, "ligands'_bonds_to_metal_atoms_Å": ["tfac: O195–Al45 1.84, F200–Al44 2.05, O204–Al192 1.78", "tfac: O209–Al192 1.81, F214–Al42 2.18, O218–Al192 1.85"], "rise_from_its_starting_place_Å": 0.57, "bader_charges_e": {"Al192": 2.62, "O195": -1.33, "O204": -1.36, "O209": -1.34, "O218": -1.32, "sum over the ligands": -1.68}, "gap_eV": {"r²SCAN+rVV10": 3.49, "HSE06-D3(BJ)": 4.35}, "band_edges_from_the_vacuum_eV": {"r²SCAN+rVV10": {"highest_filled": -7.06, "lowest_empty": -3.57}, "HSE06-D3(BJ)": {"highest_filled": -7.56, "lowest_empty": -3.22}}, "dipole_e_Å": 2.53, "positions_Å": "Al42 3.71 -3.05 14.61; Al44 0.67 7.34 14.60; Al45 0.59 3.82 14.86; F181 3.46 0.85 16.35; Al192 2.20 0.38 17.56; F193 1.02 0.05 16.31; O195 0.48 4.22 16.66; C196 1.16 4.84 17.54; C197 0.72 6.30 17.71; F198 1.27 6.94 18.73; F199 -0.59 6.42 17.77; F200 1.14 7.05 16.58; C201 2.18 4.40 18.35; C202 2.66 3.08 18.46; C203 3.93 2.83 19.18; O204 2.00 2.10 17.99; H205 2.68 5.15 18.93; H206 4.10 3.55 19.98; H207 4.73 2.97 18.44; H208 3.98 1.82 19.57; O209 3.31 -0.99 17.94; C210 2.90 -2.15 18.31; C211 3.95 -3.23 18.10; F212 3.59 -4.41 18.54; F213 5.11 -2.89 18.62; F214 4.19 -3.38 16.71; C215 1.68 -2.46 18.84; C216 0.73 -1.43 19.07; C217 -0.61 -1.76 19.60; O218 0.98 -0.21 18.81; H219 1.43 -3.48 19.06; H220 -1.22 -2.02 18.73; H221 -1.06 -0.89 20.09; H222 -0.60 -2.62 20.26"}, {"state": "Htfac", "formula": "C₅H₅O₂F₃", "bonded_neighbours_Å": {"H1": "O11 1.02"}, "bader_charges_e": {"H1": 0.65, "O11": -1.19}}, {"state": "HF", "formula": "HF", "bonded_neighbours_Å": {"H1": "F2 0.92"}, "bader_charges_e": {"H1": 0.72, "F2": -0.72}}, {"state": "the surface without its Al atom and 3 F", "formula": "Al₄₈F₁₄₄", "bonded_neighbours_Å": {"F180": "Al35 1.66", "F192": "Al45 1.66", "Al45": "F192 1.66, F173 1.84, F169 1.84, F182 1.85, F174 1.86, F168 1.90", "Al34": "F150 1.73, F173 1.76, F149 1.76, F148 1.76, F152 1.76", "Al47": "F146 1.73, F65 1.75, F169 1.76, F145 1.76, F175 1.76", "F182": "Al16 1.76, Al45 1.85", "Al16": "F101 1.73, F102 1.75, F100 1.76, F182 1.76, F103 1.76"}, "gap_eV": {"r²SCAN+rVV10": 6.76, "HSE06-D3(BJ)": 8.2}, "dipole_e_Å": 0.0, "positions_Å": "Al16 -2.95 3.88 14.53; Al34 3.98 3.88 14.53; Al45 0.55 3.86 14.92; Al47 0.38 0.41 14.53; F180 3.59 0.81 16.50; F182 -1.21 4.09 14.41; F192 0.24 4.27 16.49"}, {"state": "AlF(tfac)₂", "formula": "AlC₁₀H₈O₄F₇", "other_starts_relaxed_by_dft_lie_higher_by_eV": [0.03], "bonded_neighbours_Å": {"Al1": "F2 1.66, O17 1.83, O3 1.83, O12 1.89, O26 1.89"}, "bader_charges_e": {"Al1": 2.61, "F2": -0.88, "O3": -1.33, "O12": -1.3, "O17": -1.33, "O26": -1.31}, "homo_lumo_gap_eV": {"r²SCAN+rVV10": 3.67, "HSE06-D3(BJ)": 4.53}, "positions_Å": "Al1 7.91 10.77 10.76; F2 6.36 10.34 11.17; O3 8.29 11.32 9.06; C4 8.21 12.49 8.56; C5 8.52 12.52 7.07; F6 9.76 12.05 6.85; F7 7.67 11.73 6.40; F8 8.44 13.75 6.55; C9 7.90 13.65 9.23; C10 7.65 13.62 10.62; C11 7.32 14.88 11.36; O12 7.70 12.56 11.30; H13 7.86 14.58 8.69; H14 7.45 15.77 10.74; H15 7.93 14.95 12.25; H16 6.28 14.82 11.69; O17 9.24 10.68 12.01; C18 9.98 9.69 12.33; C19 10.92 10.01 13.49; F20 11.72 11.04 13.17; F21 10.22 10.36 14.58; F22 11.70 8.97 13.82; C23 10.00 8.45 11.74; C24 9.15 8.18 10.64; C25 9.17 6.83 9.99; O26 8.36 9.03 10.17; H27 10.67 7.69 12.11; H28 9.25 6.96 8.91; H29 8.20 6.35 10.17; H30 9.97 6.20 10.36"}, {"state": "AlF₃", "formula": "AlF₃", "bonded_neighbours_Å": {"Al1": "F4 1.63, F3 1.63, F2 1.63"}, "bader_charges_e": {"Al1": 2.6, "F4": -0.87}}]}, "run_times": ["r²SCAN+rVV10 relaxation in our DFT code, with the learned potential PET-MAD choosing the steps, 12 runs (192 to 222 atoms): 95 to 885 s each on 16 vCPUs (AMD EPYC, AMD EPYC 9755, Intel Xeon).", "r²SCAN+rVV10 single point in our DFT code, with a search for lower electronic states, 12 runs (192 to 222 atoms): 101 to 536 s each on 16 vCPUs (AMD EPYC, AMD EPYC 9755, Intel Xeon).", "search for low forms with the learned potential PET-MAD and D3(BJ), 7 runs (192 to 222 atoms): 4,066 to 8,184 s each on 16 vCPUs (AMD EPYC).", "search for low forms with the learned potential PET-MAD and D3(BJ) (196 atoms): 4,768 s on 32 vCPUs (AMD EPYC).", "rev-vdW-DF2 single point in our DFT code, with a search for lower electronic states, 5 runs (192 to 222 atoms): 75 to 250 s each on 16 vCPUs (AMD EPYC, AMD EPYC 9755, Intel Xeon).", "RPBE single point in our DFT code, with a search for lower electronic states, 5 runs (192 to 222 atoms): 63 to 159 s each on 16 vCPUs (AMD EPYC, AMD EPYC 9755, Intel Xeon).", "HSE06-D3(BJ) single point in our DFT code, with a search for lower electronic states (196 atoms): 17 s on one H200.", "ωB97M-V single point in our DFT code, with a search for lower electronic states (196 atoms): 52 s on one H200.", "HSE06-D3(BJ) single point in our DFT code, with a search for lower electronic states, 2 runs (209 to 222 atoms): 23 to 24 s each on one H100.", "ωB97M-V single point in our DFT code, with a search for lower electronic states, 2 runs (209 to 222 atoms): 63 to 71 s each on one H100.", "search for a molecule's low forms with the learned potential OrbMol-v2, 4 runs (2 to 30 atoms): 16 to 234 s each on 8 vCPUs (AMD EPYC).", "r²SCAN+rVV10 relaxation of a molecule in our DFT code, with the learned potential OrbMol-v2 choosing the steps, 5 runs (2 to 30 atoms): 12 to 183 s each on 16 vCPUs (AMD EPYC, Intel Xeon).", "r²SCAN+rVV10 single point of a molecule in our DFT code, with a search for lower electronic states, 3 runs (15 to 30 atoms): 43 to 215 s each on 16 vCPUs (AMD EPYC, Intel Xeon).", "rev-vdW-DF2 single point of a molecule in our DFT code, with a search for lower electronic states, 2 runs (15 to 30 atoms): 20 to 61 s each on 16 vCPUs (AMD EPYC, Intel Xeon).", "RPBE single point of a molecule in our DFT code, with a search for lower electronic states, 2 runs (15 to 30 atoms): 10 to 31 s each on 16 vCPUs (AMD EPYC).", "HSE06-D3(BJ) single point of a molecule in our DFT code, with a search for lower electronic states (15 atoms): 19 s on one H200.", "ωB97M-V single point of a molecule in our DFT code, with a search for lower electronic states (15 atoms): 22 s on one H200.", "r²SCAN+rVV10 single point of a molecule in our DFT code, with a search for lower electronic states, 2 runs (2 to 4 atoms): 29 to 32 s each on 8 vCPUs (AMD EPYC).", "rev-vdW-DF2 single point of a molecule in our DFT code, with a search for lower electronic states, 2 runs (2 to 4 atoms): 18 s each on 8 vCPUs (AMD EPYC).", "RPBE single point of a molecule in our DFT code, with a search for lower electronic states, 2 runs (2 to 4 atoms): 9 to 10 s each on 8 vCPUs (AMD EPYC).", "HSE06-D3(BJ) single point of a molecule in our DFT code, with a search for lower electronic states, 2 runs (2 to 4 atoms): 19 to 20 s each on 8 vCPUs (AMD EPYC).", "ωB97M-V single point of a molecule in our DFT code, with a search for lower electronic states, 2 runs (2 to 4 atoms): 63 to 66 s each on 8 vCPUs (AMD EPYC).", "HSE06-D3(BJ) single point in our DFT code, with a search for lower electronic states, 2 runs (192 atoms): 418 to 428 s each on 16 vCPUs (AMD EPYC).", "ωB97M-V single point in our DFT code, with a search for lower electronic states, 2 runs (192 atoms): 1,727 to 2,219 s each on 16 vCPUs (AMD EPYC).", "HSE06-D3(BJ) single point of a molecule in our DFT code, with a search for lower electronic states (30 atoms): 125 s on 16 vCPUs (AMD EPYC).", "a run of our DFT code that needed more memory (30 atoms): 183 s on 16 vCPUs (AMD EPYC).", "ωB97M-V single point of a molecule in our DFT code, with a search for lower electronic states (30 atoms): 35 s on one H100.", "r²SCAN+rVV10 single point of the bulk crystal in our DFT code, with a search for lower electronic states (8 atoms): 4 s on 16 vCPUs (AMD EPYC).", "rev-vdW-DF2 single point of the bulk crystal in our DFT code, with a search for lower electronic states (8 atoms): 4 s on 16 vCPUs (AMD EPYC).", "RPBE single point of the bulk crystal in our DFT code, with a search for lower electronic states (8 atoms): 3 s on 16 vCPUs (AMD EPYC).", "HSE06-D3(BJ) single point of the bulk crystal in our DFT code, with a search for lower electronic states (8 atoms): 42 s on 16 vCPUs (AMD EPYC).", "ωB97M-V single point of the bulk crystal in our DFT code, with a search for lower electronic states (8 atoms): 23 s on one H200."]}